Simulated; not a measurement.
{"formula": "Ca2Ni2Al", "space_group": "C2/c", "property": "Bader charges", "method": {"name": "r²SCAN, with Bader's analysis of the density", "program": "our DFT code", "known_error": "In our tests on over 100 crystals, our DFT code's and VASP's mean charges of an element differed by 0.01 e in the median, and by about 0.3 e at most, in perchlorates, where our DFT code's match a calculation with all the electrons."}, "notes": ["A Bader charge is not an oxidation state: in a salt it's usually smaller, and in an alloy it also counts how the atoms share the space.", "Our own script averages the atoms' charges, and gives any maximum of the density on a bond between two like atoms of a non-metal or metalloid to those atoms.", "Electrons between the atoms, as in an electride, count as an atom's unless the density has a maximum there."], "values": {"mean_charges_e": {"Ca": 1.29, "Ni": -1.6, "Al": 0.62}, "mean_basin_volumes_Å3": {"Ca": 14.4, "Ni": 25.4, "Al": 17.7}}, "structure": {"cell": {"a": 9.394, "b": 5.651, "c": 7.492, "beta": 101.74}, "sites": [["Ca", "8f", 0.1493, 0.1301, 0.1477], ["Ni", "8f", 0.1316, 0.3642, 0.5033], ["Al", "4e", 0, 0.6064, 0.25]], "relaxed_in": "r²SCAN", "starting_structure": "a calculated one from the Alexandria database"}, "ground_state": {"method": "r²SCAN", "program": "our DFT code", "energy_above_hull_meV_per_atom": 35, "magnetic_order": "none"}, "run_times": {"this_property": ["Our DFT code, r²SCAN single point with Bader charges (10 atoms, 486 k-points): 15 s on 16 vCPUs (AMD EPYC)."]}}